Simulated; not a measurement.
{"formula": "C11H17N5O", "space_group": "P-1", "property": "band gap", "method": {"name": "HSE06, without phonons or spin–orbit coupling, but for the values that name the coupling", "program": "dft", "known_error": "In our tests on crystals of molecules or rare-gas atoms, HSE06's gap was 2 to 4.6 eV narrower than our G₀W₀'s and 3.8 narrower than one measured band gap, though 0.3 above one edge of absorption."}, "notes": ["Coordinates of k are in the reciprocal axes of the conventional cell."], "structure": {"cell": {"a": 6.45, "b": 9.136, "c": 10.406, "alpha": 65.62, "beta": 81.66, "gamma": 89.25}, "sites": [["C", "2i", 0.0016, 0.3465, 0.2216], ["C", "2i", 0.0848, 0.1987, 0.2017], ["C", "2i", 0.1472, 0.4016, 0.2981], ["C", "2i", 0.1602, 0.9938, 0.836], ["C", "2i", 0.1881, 0.1316, 0.6915], ["C", "2i", 0.2872, 0.284, 0.692], ["C", "2i", 0.3079, 0.2314, 0.1202], ["C", "2i", 0.3728, 0.4322, 0.2208], ["C", "2i", 0.4527, 0.2866, 0.1965], ["C", "2i", 0.4598, 0.8441, 0.4139], ["C", "2i", 0.4766, 0.7338, 0.3383], ["H", "2i", 0.0069, 0.5567, 0.8833], ["H", "2i", 0.0387, 0.1532, 0.6503], ["H", "2i", 0.0818, 0.0976, 0.3061], ["H", "2i", 0.0897, 0.5113, 0.3061], ["H", "2i", 0.1561, 0.6819, 0.717], ["H", "2i", 0.1412, 0.3089, 0.4071], ["H", "2i", 0.2364, 0.2948, 0.7918], ["H", "2i", 0.2375, 0.3883, 0.605], ["H", "2i", 0.3041, 0.3258, 0.0131], ["H", "2i", 0.3221, 0.0103, 0.5563], ["H", "2i", 0.3628, 0.1244, 0.1062], ["H", "2i", 0.3793, 0.5365, 0.1181], ["H", "2i", 0.3865, 0.621, 0.4054], ["H", "2i", 0.3905, 0.685, 0.8662], ["H", "2i", 0.4065, 0.7894, 0.2404], ["H", "2i", 0.4666, 0.1878, 0.2995], ["H", "2i", 0.4763, 0.4634, 0.2813], ["O", "2i", 0.2961, 0.8747, 0.4742], ["N", "2i", 0.0509, 0.8541, 0.8745], ["N", "2i", 0.0742, 0.7581, 0.0092], ["N", "2i", 0.1947, 0.8379, 0.0496], ["N", "2i", 0.2516, 0.9848, 0.9446], ["N", "2i", 0.347, 0.0949, 0.595]], "relaxed_in": "r²SCAN+rVV10", "starting_structure": "a measured one from the Crystallography Open Database"}, "values": {"band_gap_eV": 6.25, "gap_type": "indirect, but nearly direct", "valence_top_at": "zone-boundary point k = (0.5, 0.5, 0.5)", "conduction_bottom_at": "zone-boundary point k = (0.5, 0, 0)", "least_direct_gap_eV": 6.27, "least_direct_gap_at": "zone-boundary point k = (0.5, 0, 0)", "band_gap_with_spin_orbit_eV": 6.25}, "ground_state": {"method": "r²SCAN+rVV10", "program": "dft", "energy_above_hull_meV_per_atom": 177, "band_gap_eV": 4.91, "magnetic_order": "none"}, "notes_on_the_results": {"notes": ["Spin–orbit coupling doesn't change the gap in r²SCAN on this structure, and so is taken not to change HSE06's."]}, "run_times": {"this_property": ["HSE06 single point with band energies (68 atoms, 12 k-points, bands at 6 k-points): 25 s on 16 vCPUs (AMD EPYC).", "r²SCAN single point, 2 runs (68 atoms): 5 s (24 k-points) and 26 s (80 k-points) on 16 vCPUs.", "r²SCAN single point with band energies, 3 runs (68 atoms, 24 k-points): from 14 s (bands at 85 k-points) to 25 s (bands at 45 k-points) on 16 vCPUs, summing to 59 s.", "r²SCAN+SOC single point with band energies (68 atoms, 24 k-points, with a search for the band edges over many further k-points): 23 s on 16 vCPUs (AMD EPYC).", "Together these used 37 vCPU-minutes.", "Of these, the runs added for a study of the band edges with spin–orbit coupling (methods run: r²SCAN, r²SCAN+SOC) used 30 vCPU-minutes.", "A calculation may also rest on runs that weren't added for it."]}}